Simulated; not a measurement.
{"formula": "CrNbN", "space_group": "P4/nmm", "property": "relaxed structure and formation energy", "method": {"name": "r²SCAN", "program": "dft", "known_error": "On magnetic metals in our tests, it missed measured formation enthalpies by 0.08 eV per atom and volumes by 2% on average. Its competing phases and elements may have used any of our builds. Put on one zero, their energies agreed within 0.13 meV per atom in nine of ten, but about one magnetic run in fifty ended in another state."}, "notes": ["A learned potential took the relaxation's first steps, and DFT finished it. No distortion of lower symmetry was looked for, except any that an order of spins or orbitals brings, so the crystal may be unstable against one.", "The hull is built from a list of measured and predicted phases of these elements, in the same method. Most of those were relaxed by a learned potential and then loosely by DFT, which in a few left the potential's cell as it was.", "In our tests the cohesive energies of 22 transition metals missed by 0.4 eV per atom on average, and a compound carries its elements' errors in proportion.", "The states at the Fermi level are averaged over about 0.1 eV.", "Our list of phases has no other structure of this formula, so none was compared.", "r²SCAN can give a metal moments that are too large, or that the real one lacks, and can choose the wrong order.", "r²SCAN puts the magnetic metals Cr, Fe and Co too low in energy beside many of their compounds, so this crystal's energy above the hull may be too high."], "structure": {"origin_choice": 2, "cell": {"a": 3.027, "c": 7.405}, "sites": [["Cr", "2c", 0.25, 0.25, 0.0895], ["Nb", "2c", 0.25, 0.25, 0.6745], ["N", "2c", 0.25, 0.25, 0.3636]], "relaxed_in": "r²SCAN", "before_relaxation": {"source": "a measured one from the Crystallography Open Database", "space_group": "P4/nmm", "origin_choice": 2, "cell": {"a": 3.037, "c": 7.391}, "sites": [["Cr", "2c", 0.25, 0.25, 0.088], ["Nb", "2c", 0.25, 0.25, 0.669], ["N", "2c", 0.25, 0.25, 0.35]]}}, "values": {"formation_energy_eV_per_atom": -0.823, "energy_above_hull_meV_per_atom": 70, "cohesive_energy_eV_per_atom": 5.73, "band_gap_eV": 0.0, "states_at_fermi_level_per_eV_per_atom": 0.41, "unenhanced_sommerfeld_coefficient_mJ_per_K2_per_mol_of_atoms": 0.96, "density_g_per_cm3": 7.78, "volume_Å3_per_atom": 11.31, "magnetic_order": "antiferromagnetic", "kind_of_order_is_decided_in_this_method": true, "net_moment_μB_per_formula_unit": 0.0, "dimensions_of_bonding": 3, "is_polar": false, "nearest_neighbours_Å": {"Cr–N": 2.03, "Nb–N": 2.16}, "neighbours": {"Cr": "1 N at 2.03 Å, 8 Cr (4 at 2.52 and 4 at 3.03 Å) and 5 Nb (4 at 2.76 and 1 at 3.07 Å)", "Nb": "5 N (4 at 2.16 and 1 at 2.30 Å), 5 Cr (4 at 2.76 and 1 at 3.07 Å) and 8 Nb (4 at 3.03 and 4 at 3.36 Å)", "N": "1 Cr at 2.03 Å and 5 Nb (4 at 2.16 and 1 at 2.30 Å) [NCrNb₅ octahedron, angles 82 to 98°]"}, "lowest_mixture_of_other_formulas": [{"formula": "NbN", "space_group": "P-62m", "share_of_atoms": 0.667, "formation_energy_eV_per_atom": -1.338, "structure_is_by_analogy": true}, {"formula": "Cr", "share_of_atoms": 0.333}], "energy_above_that_mixture_meV_per_atom": 70}, "measured": ["Measured at an unlisted temperature: a = 3.037 Å and c = 7.391 Å (Journal of the Iron and Steel Institute (London) 210, 790, 1972; COD 1528599). The relaxed volume is 0.5% smaller. In the measured cell, the relaxed fractional coordinates put every atom within 0.11 Å of its measured place. One Cr atom's nearest N in the measured crystal lies at 1.94 Å, and in the relaxed one those two lie 2.03 Å apart. Either the calculation or the measurement may be at fault, since published coordinates are often much less sure than the cell.", "Measured: volume 11.36 Å³/atom (diffraction)."], "notes_on_the_results": {"notes": ["Through its 5 N, Nb shares edges with 8 Nb, and corners with 4 Nb (Nb–N–Nb 165°). That count leaves out Cr.", "The formation energy is relative to antiferromagnetic bcc Cr, bcc Nb and N₂ molecules.", "The relaxed crystal is itself among the listed phases, one from the Materials Project, and the Materials Project or the COD lists a sample in its space group."]}, "run_times": {"relaxation_and_ground_state": ["r²SCAN single point, 18 runs: from 4 s (6 atoms, 128 k-points, spin-polarised) to 26 s (12 atoms, 324 k-points, spin-polarised, light settings) on 4 vCPUs, summing to 3.9 min.", "r²SCAN single point, 9 runs (spin-polarised): from 7 s (12 atoms, 400 k-points, light settings) to 29 s (24 atoms, 250 k-points, light settings) on 16 vCPUs (AMD EPYC), summing to 2.2 min.", "r²SCAN relaxation, 2 runs (6 atoms, 576 k-points): 8 s (7 steps) and 13 s (6 steps) on 4 vCPUs (AMD EPYC).", "r²SCAN relaxation, 5 runs: from 8 s (6 atoms, 1,280 k-points, 5 steps) to 14 s (12 atoms, 288 k-points, spin-polarised, 7 steps) on 16 vCPUs (AMD EPYC), summing to 60 s.", "r²SCAN single point with band energies (12 atoms, 648 k-points, bands at 169 k-points, spin-polarised): 15 s on 16 vCPUs (AMD EPYC).", "Together these used 73 vCPU-minutes."]}}